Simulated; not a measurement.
{"formula": "Mo3Mn3N", "space_group": "Fd-3m", "property": "electric field gradients and quadrupole couplings", "method": {"name": "r²SCAN", "program": "dft", "known_error": "In our tests on 74 crystals, none a known magnet or with a U, 83 quadrupole couplings lay typically 10% from the measured ones, but small ones can be far off, and in four salts with nearly degenerate d orbitals Fe's Mössbauer splittings were mostly 1.6 to 3 times too large."}, "notes": ["The gradients are for atoms at rest. Vzz is the tensor's principal value of largest size. A coupling is the size of eQVzz/h, for the isotope's tabulated quadrupole moment Q (Stone, IAEA, INDC(NDS)-0833, 2021). A site's number counts its element's sites in the structure's order.", "The gradients are those of the magnetic state, whose order, uneven filling of the orbitals or slight distortion can give a site a gradient or an asymmetry that the structure's symmetry forbids. Where it makes a site's atoms differ, the largest is given. An NQR line leaves out the hyperfine field of that order, which would split it.", "The remaining notes are on the crystal's structure and ground state.", "r²SCAN can give a metal moments that are too large, or that the real one lacks, and can choose the wrong order.", "r²SCAN's large moments on Mn made several metals' volumes over 5% too large in our tests."], "caution": "Some of these results are doubtful; see the notes after them.", "values": {"sites": {"Mo": {"Vzz_1e21_V_per_m2": -4.08, "asymmetry": 0.06, "isotope": "95Mo", "quadrupole_coupling_size_MHz": 2.17, "highest_NQR_line_MHz": 0.65}, "Mn1": {"Vzz_1e21_V_per_m2": -0.87, "asymmetry": 0.0, "Vzz_axis": "along ⟨111⟩", "isotope": "55Mn", "quadrupole_coupling_size_MHz": 6.91, "highest_NQR_line_MHz": 2.07}, "Mn2": {"Vzz_1e21_V_per_m2": -1.06, "asymmetry": 0.0, "Vzz_axis": "along ⟨111⟩", "isotope": "55Mn", "quadrupole_coupling_size_MHz": 8.47, "highest_NQR_line_MHz": 2.54}, "N": {"Vzz_1e21_V_per_m2": 0.49, "asymmetry": 0.0, "isotope": "14N", "quadrupole_coupling_size_MHz": 0.24, "highest_NQR_line_MHz": 0.18}}}, "structure": {"origin_choice": 2, "cell": {"a": 11.274}, "sites": [["Mo", "48f", 0.4358, 0.125, 0.125], ["Mn", "16c", 0, 0, 0], ["Mn", "32e", 0.209, 0.209, 0.209], ["N", "16d", 0.5, 0.5, 0.5]], "relaxed_in": "r²SCAN", "starting_structure": "a calculated one from the Alexandria database"}, "ground_state": {"method": "r²SCAN", "program": "dft", "energy_above_hull_meV_per_atom": 34, "magnetic_order": "ferrimagnetic"}, "notes_on_the_results": {"notes": ["By Löwdin's projections, Mn1's d orbitals hold 5.68 electrons, and dxy + dx²−y² − (dxz + dyz)/2 − dz² is −0.03, with z along the axis of Vzz; Mn2's d orbitals hold 5.67 electrons, and dxy + dx²−y² − (dxz + dyz)/2 − dz² is −0.06, with z along the axis of Vzz. These counts move charge from anions to cations, so they compare only between sites with like neighbours, and to about 0.03 electron. A positive imbalance makes Vzz more positive, but uneven p orbitals, which aren't counted, often outweigh it.", "At Mo and N, a coarser mesh of k-points may change the gradient by up to a quarter, or by 0.04 × 10²¹ V/m² where it is small."]}, "run_times": {"this_property": ["r²SCAN single point with electric field gradients, 2 runs (28 atoms, spin-polarised): 63 s (6×6×6 k-mesh) and 91 s (7×7×7 k-mesh) on 16 vCPUs (Intel Xeon).", "r²SCAN single point (28 atoms, 7×7×7 k-mesh, spin-polarised): 68 s on 16 vCPUs (Intel Xeon).", "Together these used 59 vCPU-minutes."]}}